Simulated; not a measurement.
{"formula": "NiNb2O6", "space_group": "P1", "property": "electric field gradients and quadrupole couplings", "method": {"name": "r²SCAN+U (U = 2.4 eV on Ni)", "program": "our DFT code", "known_error": "In our tests on 74 crystals, none a known magnet or with a U, 83 quadrupole couplings lay typically 10% from the measured ones, but small ones can be far off, and in four salts with nearly degenerate d orbitals Fe's Mössbauer splittings were mostly 1.6 to 3 times too large."}, "notes": ["The gradients are for atoms at rest. Vzz is the tensor's principal value of largest size. A coupling is the size of eQVzz/h, for the isotope's tabulated quadrupole moment Q (Stone, IAEA, INDC(NDS)-0833, 2021). A site's number counts its element's sites in the structure's order.", "The gradients are those of the magnetic state, whose order, uneven filling of the orbitals or slight distortion can give a site a gradient or an asymmetry that the structure's symmetry forbids. Where it makes a site's atoms differ, the largest is given. An NQR line leaves out the hyperfine field of that order, which would split it.", "The remaining notes are on the crystal's structure and ground state.", "In our tests on oxides of divalent Mn or Ni, the gap in r²SCAN with a U was mostly too narrow, by up to 1.8 eV.", "r²SCAN+U can choose the wrong magnetic order, or give one to a crystal that really has none."], "caution": "Some of these results are doubtful; see the notes after them.", "structure": {"cell": {"a": 5.612, "b": 5.613, "c": 7.392, "alpha": 71.95, "beta": 72, "gamma": 71.85}, "sites": [["Ni", "1a", 0, 0, 0], ["Ni", "1a", 0.3181, 0.3188, 0.676], ["Nb", "1a", 0.0201, 0.9939, 0.5262], ["Nb", "1a", 0.3257, 0.3003, 0.1546], ["Nb", "1a", 0.6588, 0.66, 0.8121], ["Nb", "1a", 0.674, 0.636, 0.3203], ["O", "1a", 0.0222, 0.6189, 0.1776], ["O", "1a", 0.0942, 0.093, 0.2145], ["O", "1a", 0.2306, 0.2302, 0.4594], ["O", "1a", 0.3103, 0.7051, 0.5], ["O", "1a", 0.3651, 0.9463, 0.8361], ["O", "1a", 0.423, 0.4236, 0.8777], ["O", "1a", 0.558, 0.5536, 0.1354], ["O", "1a", 0.6204, 0.0175, 0.1785], ["O", "1a", 0.7058, 0.307, 0.5003], ["O", "1a", 0.7749, 0.7731, 0.5305], ["O", "1a", 0.8895, 0.8877, 0.7988], ["O", "1a", 0.9451, 0.3656, 0.836]], "relaxed_in": "r²SCAN+U (U = 2.4 eV on Ni)", "starting_structure": "a calculated one from the Alexandria database"}, "values": {"sites": {"Ni1": {"Vzz_1e21_V_per_m2": 2.78, "asymmetry": 0.12, "isotope": "61Ni", "quadrupole_coupling_size_MHz": 10.9, "highest_NQR_line_MHz": 5.45}, "Ni2": {"Vzz_1e21_V_per_m2": 0.64, "asymmetry": 0.46, "isotope": "61Ni", "quadrupole_coupling_size_MHz": 2.5, "highest_NQR_line_MHz": 1.29}, "Nb1": {"Vzz_1e21_V_per_m2": 11.0, "asymmetry": 0.43, "Vzz_axis": "at 56° to its shortest bond (to O)", "isotope": "93Nb", "quadrupole_coupling_size_MHz": 85.0, "highest_NQR_line_MHz": 14.0}, "Nb2": {"Vzz_1e21_V_per_m2": 10.3, "asymmetry": 0.25, "Vzz_axis": "at 48° to its shortest bond (to O)", "isotope": "93Nb", "quadrupole_coupling_size_MHz": 80.0, "highest_NQR_line_MHz": 13.3}, "Nb3": {"Vzz_1e21_V_per_m2": -22.7, "asymmetry": 0.6, "Vzz_axis": "towards a neighbouring O", "isotope": "93Nb", "quadrupole_coupling_size_MHz": 176, "highest_NQR_line_MHz": 28.4}, "Nb4": {"Vzz_1e21_V_per_m2": -8.09, "asymmetry": 0.88, "Vzz_axis": "at 37° to its shortest bond (to O)", "isotope": "93Nb", "quadrupole_coupling_size_MHz": 62.6, "highest_NQR_line_MHz": 9.75}, "O1": {"Vzz_1e21_V_per_m2": 2.73, "asymmetry": 0.71, "isotope": "17O", "quadrupole_coupling_size_MHz": 1.69, "highest_NQR_line_MHz": 0.469}, "O2": {"Vzz_1e21_V_per_m2": 4.03, "asymmetry": 0.61, "isotope": "17O", "quadrupole_coupling_size_MHz": 2.5, "highest_NQR_line_MHz": 0.704}, "O3": {"Vzz_1e21_V_per_m2": 3.97, "asymmetry": 0.81, "isotope": "17O", "quadrupole_coupling_size_MHz": 2.46, "highest_NQR_line_MHz": 0.67}, "O4": {"Vzz_1e21_V_per_m2": -2.13, "asymmetry": 0.16, "isotope": "17O", "quadrupole_coupling_size_MHz": 1.32, "highest_NQR_line_MHz": 0.394}, "O5": {"Vzz_1e21_V_per_m2": -2.51, "asymmetry": 0.71, "isotope": "17O", "quadrupole_coupling_size_MHz": 1.55, "highest_NQR_line_MHz": 0.431}, "O6": {"Vzz_1e21_V_per_m2": 4.35, "asymmetry": 0.59, "isotope": "17O", "quadrupole_coupling_size_MHz": 2.7, "highest_NQR_line_MHz": 0.763}, "O7": {"Vzz_1e21_V_per_m2": -3.42, "asymmetry": 0.07, "isotope": "17O", "quadrupole_coupling_size_MHz": 2.11, "highest_NQR_line_MHz": 0.634}, "O8": {"Vzz_1e21_V_per_m2": -2.23, "asymmetry": 0.5, "isotope": "17O", "quadrupole_coupling_size_MHz": 1.38, "highest_NQR_line_MHz": 0.396}, "O9": {"Vzz_1e21_V_per_m2": -2.59, "asymmetry": 0.91, "isotope": "17O", "quadrupole_coupling_size_MHz": 1.6, "highest_NQR_line_MHz": 0.43}, "O10": {"Vzz_1e21_V_per_m2": -4.32, "asymmetry": 0.79, "isotope": "17O", "quadrupole_coupling_size_MHz": 2.67, "highest_NQR_line_MHz": 0.733}, "O11": {"Vzz_1e21_V_per_m2": 3.6, "asymmetry": 0.86, "isotope": "17O", "quadrupole_coupling_size_MHz": 2.23, "highest_NQR_line_MHz": 0.603}, "O12": {"Vzz_1e21_V_per_m2": -2.63, "asymmetry": 0.66, "isotope": "17O", "quadrupole_coupling_size_MHz": 1.63, "highest_NQR_line_MHz": 0.456}}}, "ground_state": {"method": "r²SCAN+U", "program": "our DFT code", "energy_above_hull_meV_per_atom": 62, "magnetic_order": "ferrimagnetic"}, "notes_on_the_results": {"notes": ["By Löwdin's projections, Nb1's d orbitals hold 3.01 electrons, and dxy + dx²−y² − (dxz + dyz)/2 − dz² is +0.11, with z along the axis of Vzz; Nb2's d orbitals hold 3.00 electrons, and dxy + dx²−y² − (dxz + dyz)/2 − dz² is +0.10, with z along the axis of Vzz; Nb3's d orbitals hold 3.02 electrons, and dxy + dx²−y² − (dxz + dyz)/2 − dz² is −0.26, with z along the axis of Vzz. These counts move charge from anions to cations, so they compare only between sites with like neighbours, and to about 0.03 electron. A positive imbalance makes Vzz more positive, but uneven p orbitals, which aren't counted, often outweigh it.", "The gradient at Ni1 and Ni2 is less sure than the known error says. In our repeats of gradients over 0.3 × 10²¹ V/m² that passed our other checks, our DFT code's and VASP's sizes differed by over a quarter at 17 of 48 sites of Ni and 12 of 44 of Ir, against 4% of all others.", "Where the asymmetry is near 1, Vzz's sign and axis say little.", "The remaining notes are on the crystal's structure and ground state.", "The crystal lies 62 meV per atom above another structure of this formula, a measured one (COD 2002316) in space group Pbcn.", "Its opposed Ni moments are equal, as in an antiferromagnet, and it counts as ferrimagnetic only because no symmetry relates their sites."]}, "run_times": {"this_property": ["Our DFT code, r²SCAN+U single point with electric field gradients (18 atoms, 240 k-points, spin-polarised): 79 s on 16 vCPUs (AMD EPYC).", "Our DFT code, r²SCAN+U single point (18 atoms, 240 k-points, spin-polarised): 1.7 min on 16 vCPUs (AMD EPYC).", "Together these used 48 vCPU-minutes."]}}